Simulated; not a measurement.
{"formula": "Tl4V3F10", "space_group": "I4/mmm", "property": "band gap", "method": {"name": "HSE06, without phonons or spin–orbit coupling, but for the values that name the coupling", "program": "dft", "known_error": "In our tests on 44 magnetic insulators of 3d metals, HSE06 missed the measured gap, mostly an edge of absorption, by 0.7 eV on average, and was usually too wide."}, "notes": ["Whether the gap is direct is judged in the zone of the magnetic cell, which is twice as large as the crystal's primitive cell and folds its bands.", "HSE06 can hold up moments and open a false gap in a compound that is really a metal, as many with one d electron or a mixed valence are.", "That is with the moments along c, and is only an estimate, since a magnet's band edges may be other states in the two methods.", "The remaining notes are on the crystal's structure and ground state.", "r²SCAN+U can choose the wrong magnetic order, or give one to a crystal that really has none."], "caution": "The crystal's structure or ground state is in some doubt; see the notes after the results.", "structure": {"cell": {"a": 4.175, "c": 30.697}, "sites": [["Tl", "4e", 0, 0, 0.2954], ["Tl", "4e", 0, 0, 0.4316], ["V", "2a", 0, 0, 0], ["V", "4e", 0, 0, 0.1371], ["F", "4c", 0, 0.5, 0], ["F", "4e", 0, 0, 0.0683], ["F", "4e", 0, 0, 0.2043], ["F", "8g", 0, 0.5, 0.1374]], "relaxed_in": "r²SCAN+U (U = 1 eV on V)", "starting_structure": "a calculated one from the Alexandria database"}, "values": {"band_gap_eV": 2.03, "gap_type": "indirect, but nearly direct", "least_direct_gap_eV": 2.05, "band_gap_with_spin_orbit_eV": 1.83, "sizes_of_the_largest_moments_within_atomic_spheres_μB": {"V": 2.28}}, "ground_state": {"method": "r²SCAN+U", "program": "dft", "energy_above_hull_meV_per_atom": 12, "band_gap_eV": 1.2, "band_gap_with_spin_orbit_eV": 1.0, "magnetic_order": "antiferromagnetic"}, "notes_on_the_results": {"notes": ["The gap with spin–orbit coupling is HSE06's, less the 0.20 eV that the coupling takes from the gap in r²SCAN+U on this structure.", "The remaining notes are on the crystal's structure and ground state.", "The ground state's band edges weren't searched for again with spin–orbit coupling, so its gap with that may be too wide."]}, "run_times": {"this_property": ["HSE06 single point with band energies (34 atoms, 20 k-points, bands at 6 k-points, spin-polarised): 57 s on 32 vCPUs (Intel Xeon)."]}}